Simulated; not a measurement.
{"formula": "ScBO3", "space_group": "R-3c", "property": "band gap under pressure", "method": {"name": "r²SCAN, from cells of slightly less and more volume with the shape and atoms relaxed, at 0 K", "program": "dft", "known_error": "In our tests of r²SCAN on nine mostly stiff crystals without moments, the gap's dE/d ln V was on average 1.0 eV from the measured one and its dE/dP 7 meV per GPa, though a soft crystal's error per GPa can be many times that."}, "notes": ["The remaining notes are on the crystal's structure and ground state.", "The gap in r²SCAN is typically 20 to 30% too narrow, by our tests."], "values": {"gap_slope_with_pressure_meV_per_GPa": 26.7, "gap_slope_with_log_volume_eV": -4.55, "least_direct_gap_slope_with_log_volume_eV": -4.55, "hydrostatic_bulk_modulus_GPa": 170}, "structure": {"cell": {"a": 4.763, "c": 15.301}, "sites": [["Sc", "6b", 0, 0, 0], ["B", "6a", 0, 0, 0.25], ["O", "18e", 0.2893, 0, 0.25]], "relaxed_in": "r²SCAN", "starting_structure": "a measured one from the Crystallography Open Database"}, "measured": ["The measured bulk modulus is 166 GPa, at room temperature, by x-ray diffraction under pressure, on a powder (Santamaría-Pérez et al., Journal of Physical Chemistry C, 2014).", "Crystals usually soften as they warm, so a modulus that is measured at room temperature tends to lie below the true one at 0 K."], "ground_state": {"method": "r²SCAN", "program": "dft", "energy_above_hull_meV_per_atom": 0, "band_gap_eV": 4.81, "magnetic_order": "none"}, "notes_on_the_results": {"notes": ["With 2% less and more volume (steps of 0.02 in ln V), and the shape and atoms relaxed, the pressure changes by +3.55 and −3.27 GPa, which is a bulk modulus of 170 GPa. Each 1% of volume changes a by 0.22% and c by 0.56%.", "The r²SCAN gap changes by +89 meV when squeezed and by −93 meV when stretched, so dE/d ln V is −4.55 eV and dE/dP is 26.7 meV per GPa.", "The gap stays direct, so the least direct gap has nearly the same slope."]}, "run_times": {"this_property": ["r²SCAN relaxation in a fixed cell, 5 runs (10 atoms, 432 k-points): from 5 s (1 step) to 15 s (3 steps) on 16 vCPUs (Intel Xeon), summing to 54 s.", "r²SCAN single point with band energies, 3 runs (10 atoms, 108 k-points): from 3 s (bands at 28 k-points) to 5 s (bands at 39 k-points) on 4 vCPUs (AMD EPYC), summing to 12 s.", "Together these used 15 vCPU-minutes."]}}